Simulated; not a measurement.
{"formula": "Ba2Mg3AgGe4", "space_group": "P-4m2", "property": "vacancy", "of": {"defect": "Ag vacancy", "charge": 0}, "method": {"name": "r²SCAN supercell, relaxed in a fixed cell", "program": "dft", "known_error": "In 25 pure metals the vacancy's energy was 0.3 eV from the measured one on average and up to 1.1 eV off; no alloy or metallic compound was checked, and of magnetic compounds only two oxides, whose O vacancies were 0.3 and 0.9 eV too high."}, "notes": ["It is in a supercell of 50 atoms that repeats every 10.4 Å.", "In the compound the chemical potential of Ag is at most its element's, and wherever it is lower, the vacancy costs less by as much."], "caution": "Some of these results are doubtful; see the notes after them.", "values": {"formation_energy_with_its_atom_put_in_its_element_eV": 1.44, "the_same_with_no_atom_moved_eV": 1.7, "element_as": "fcc Ag (space group Fm-3m)", "change_of_net_moment_muB": 0.0}, "structure": {"cell": {"a": 4.664, "c": 11.193}, "sites": [["Ba", "2g", 0, 0.5, 0.2477], ["Mg", "1a", 0, 0, 0], ["Mg", "2g", 0, 0.5, 0.629], ["Ag", "1b", 0.5, 0.5, 0], ["Ge", "1c", 0.5, 0.5, 0.5], ["Ge", "1d", 0, 0, 0.5], ["Ge", "2g", 0, 0.5, 0.8704]], "relaxed_in": "r²SCAN", "starting_structure": "a calculated one from the Alexandria database"}, "ground_state": {"method": "r²SCAN", "program": "dft", "energy_above_hull_meV_per_atom": 88, "magnetic_order": "none"}, "notes_on_the_results": {"notes": ["The energy with no atom moved is rough, since it adds the gain by relaxing as found on the relaxation's coarser k-points.", "Relaxing moves the nearest atoms: 4 Ge by 0.08 Å outwards on average. The distances that shorten by 0.4 Å or more, to under 3.6 Å, are 5 Ge–Ge from 3.30 to 2.87 Å.", "The final run's finer k-points raised the vacancy's energy by 0.14 eV, which is included. The vacancy is set against the supercell relaxed without it, which lies 0.07 eV under the undistorted crystal. A learned potential (PET-OMat) gave DFT its first guess. It finds the crystal itself ready to distort, as DFT does, so it didn't look for other minima, and one may be lower. From the undistorted crystal, DFT reached the same energy."]}, "run_times": {"this_property": ["The learned potential PET-OMat, relaxations of a supercell with a vacancy (49 atoms, 1 defect position): 30 s on 16 vCPUs (AMD EPYC).", "r²SCAN relaxation in a fixed cell, 3 runs (18 k-points): from 35 s (50 atoms, 5 steps) to 2.6 min (49 atoms, 10 steps) on 16 vCPUs, summing to 4.9 min.", "r²SCAN single point, 7 runs: from 50 s (49 atoms, 18 k-points) to 14 min (50 atoms, 144 k-points) on 16 vCPUs, summing to 31 min.", "r²SCAN single point, 2 runs (10 atoms): 23 s (90 k-points) and 2.3 min (720 k-points) on 4 vCPUs (AMD EPYC).", "Together these used 9.9 vCPU-hours.", "Its runs, timed or not, include those on the perfect crystal, but not any shared ones behind its element's energy."]}}